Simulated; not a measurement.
{"formula": "ZnS", "space_group": "P3m1", "property": "relaxed structure and formation energy", "method": {"name": "r²SCAN", "program": "dft", "known_error": "On compounds other than oxides and halides in our tests, it missed measured formation enthalpies by 0.06 eV per atom and volumes by 1.6% on average. Its competing phases and elements may have used any of our builds. Put on one zero, their energies agreed within 0.13 meV per atom in nine of ten, but about one magnetic run in fifty ended in another state."}, "notes": ["A learned potential took the relaxation's first steps, and DFT finished it. No distortion of lower symmetry was looked for, except any that an order of spins or orbitals brings, so the crystal may be unstable against one.", "The hull is built from a list of measured and predicted phases of these elements, in the same method. Most of those were relaxed by a learned potential and then loosely by DFT, which in a few left the potential's cell as it was.", "A label such as Zn1 counts that element's sites, in the structure's order.", "The formation energy is relative to hcp Zn and orthorhombic S₈.", "The gap in r²SCAN is typically 20 to 30% too narrow, by our tests."], "values": {"formation_energy_eV_per_atom": -0.981, "energy_above_hull_meV_per_atom": 0, "cohesive_energy_eV_per_atom": 3.19, "band_gap_eV": 2.71, "gap_is_direct": true, "least_direct_gap_eV": 2.71, "density_g_per_cm3": 4.13, "volume_Å3_per_atom": 19.57, "magnetic_order": "none", "dimensions_of_bonding": 3, "is_polar": true, "nearest_neighbours_Å": {"Zn–S": 2.33}, "neighbours": {"Zn1, Zn2, Zn3, Zn4, Zn5, Zn6, Zn7, Zn8, Zn9, Zn10, Zn11, Zn12, Zn13, Zn14, Zn15, Zn16, Zn17, Zn18, Zn19, Zn20, Zn21, Zn22, Zn23, Zn24, Zn25 and Zn26": "4 S at 2.33 to 2.34 Å [ZnS₄ tetrahedron]", "S1, S2, S3, S4, S5, S6, S7, S8, S9, S10, S11, S12, S13, S14, S15, S16, S17, S18, S19, S20, S21, S22, S23, S24, S25 and S26": "4 Zn at 2.33 to 2.34 Å"}, "shortest_distances_of_other_pairs_Å": {"Zn–Zn": 3.81}, "lowest_mixture_of_other_formulas": [{"formula": "ZnS2", "space_group": "Pa-3", "share_of_atoms": 0.75, "formation_energy_eV_per_atom": -0.51, "structure_is_from": "the Materials Project"}, {"formula": "Zn", "share_of_atoms": 0.25}], "energy_above_that_mixture_meV_per_atom": -599}, "measured": ["Measured on ZnS (β, zincblende, F-43m): band gap 3.84 eV.", "Measured on ZnS (zincblende, F-43m): band gap 3.54 eV (300 K, direct).", "Measured on ZnS (phase not stated): band gap 3.6 eV (bulk).", "Measured on ZnS (zincblende, F-43m): band gap 3.68 eV (300 K).", "Measured on ZnS (β, F-43m): band gap 3.6 eV (0 K).", "Measured on ZnS (phase not stated): cohesive energy 615.51 kJ/mol (enthalpy of atomisation at 298.15 K).", "Measured on ZnS (phase not stated): cohesive energy 602 kJ/mol (heats of formation).", "Measured on ZnS (β, F-43m): cohesive energy 3.17 eV per atom (298 K).", "Measured on ZnS (α, hexagonal, P63mc): density 3.98 g/cm³.", "Measured on ZnS (hexagonal, P63mc): density 4.09 g/cm³.", "Measured on ZnS (wurtzite, P63mc): density 4.03 g/cm³.", "Measured on ZnS (zinc blende, F-43m): formation enthalpy -49.2 kcal/mol (298 K).", "Measured on ZnS (phase not stated): formation enthalpy -1.051 eV/atom (298 K).", "Measured on ZnS (F-43m): formation enthalpy -206.1 kJ/mol.", "Measured on ZnS (16-layer polytype, P63mc): volume 19.78 Å³/atom (diffraction)."], "structure": {"cell": {"a": 3.81, "c": 80.932}, "sites": [["Zn", "1a", 0, 0, 0], ["Zn", "1a", 0, 0, 0.077], ["Zn", "1a", 0, 0, 0.154], ["Zn", "1a", 0, 0, 0.2694], ["Zn", "1a", 0, 0, 0.3847], ["Zn", "1a", 0, 0, 0.5001], ["Zn", "1a", 0, 0, 0.6154], ["Zn", "1a", 0, 0, 0.7308], ["Zn", "1a", 0, 0, 0.8461], ["Zn", "1b", "1/3", "2/3", 0.1155], ["Zn", "1b", "1/3", "2/3", 0.2309], ["Zn", "1b", "1/3", "2/3", 0.3079], ["Zn", "1b", "1/3", "2/3", 0.4232], ["Zn", "1b", "1/3", "2/3", 0.5385], ["Zn", "1b", "1/3", "2/3", 0.6539], ["Zn", "1b", "1/3", "2/3", 0.7692], ["Zn", "1b", "1/3", "2/3", 0.8846], ["Zn", "1b", "1/3", "2/3", 0.9616], ["Zn", "1c", "2/3", "1/3", 0.0385], ["Zn", "1c", "2/3", "1/3", 0.1924], ["Zn", "1c", "2/3", "1/3", 0.3463], ["Zn", "1c", "2/3", "1/3", 0.4616], ["Zn", "1c", "2/3", "1/3", 0.577], ["Zn", "1c", "2/3", "1/3", 0.6923], ["Zn", "1c", "2/3", "1/3", 0.8077], ["Zn", "1c", "2/3", "1/3", 0.9231], ["S", "1a", 0, 0, 0.0482], ["S", "1a", 0, 0, 0.1252], ["S", "1a", 0, 0, 0.2405], ["S", "1a", 0, 0, 0.3559], ["S", "1a", 0, 0, 0.4713], ["S", "1a", 0, 0, 0.5866], ["S", "1a", 0, 0, 0.702], ["S", "1a", 0, 0, 0.8173], ["S", "1a", 0, 0, 0.9712], ["S", "1b", "1/3", "2/3", 0.0866], ["S", "1b", "1/3", "2/3", 0.202], ["S", "1b", "1/3", "2/3", 0.279], ["S", "1b", "1/3", "2/3", 0.3944], ["S", "1b", "1/3", "2/3", 0.5097], ["S", "1b", "1/3", "2/3", 0.6251], ["S", "1b", "1/3", "2/3", 0.7404], ["S", "1b", "1/3", "2/3", 0.8557], ["S", "1b", "1/3", "2/3", 0.9327], ["S", "1c", "2/3", "1/3", 0.0096], ["S", "1c", "2/3", "1/3", 0.1636], ["S", "1c", "2/3", "1/3", 0.3175], ["S", "1c", "2/3", "1/3", 0.4328], ["S", "1c", "2/3", "1/3", 0.5482], ["S", "1c", "2/3", "1/3", 0.6635], ["S", "1c", "2/3", "1/3", 0.7788], ["S", "1c", "2/3", "1/3", 0.8942]], "relaxed_in": "r²SCAN", "before_relaxation": {"source": "a calculated one from the Materials Project", "space_group": "P3m1", "cell": {"a": 3.81, "c": 80.942}, "sites": [["Zn", "1a", 0, 0, 0], ["Zn", "1a", 0, 0, 0.0769], ["Zn", "1a", 0, 0, 0.1539], ["Zn", "1a", 0, 0, 0.2692], ["Zn", "1a", 0, 0, 0.3846], ["Zn", "1a", 0, 0, 0.5], ["Zn", "1a", 0, 0, 0.6154], ["Zn", "1a", 0, 0, 0.7307], ["Zn", "1a", 0, 0, 0.8462], ["Zn", "1b", "1/3", "2/3", 0.1154], ["Zn", "1b", "1/3", "2/3", 0.2307], ["Zn", "1b", "1/3", "2/3", 0.3077], ["Zn", "1b", "1/3", "2/3", 0.423], ["Zn", "1b", "1/3", "2/3", 0.5385], ["Zn", "1b", "1/3", "2/3", 0.6539], ["Zn", "1b", "1/3", "2/3", 0.7692], ["Zn", "1b", "1/3", "2/3", 0.8846], ["Zn", "1b", "1/3", "2/3", 0.9615], ["Zn", "1c", "2/3", "1/3", 0.0385], ["Zn", "1c", "2/3", "1/3", 0.1923], ["Zn", "1c", "2/3", "1/3", 0.3462], ["Zn", "1c", "2/3", "1/3", 0.4615], ["Zn", "1c", "2/3", "1/3", 0.5769], ["Zn", "1c", "2/3", "1/3", 0.6923], ["Zn", "1c", "2/3", "1/3", 0.8077], ["Zn", "1c", "2/3", "1/3", 0.923], ["S", "1a", 0, 0, 0.0481], ["S", "1a", 0, 0, 0.1251], ["S", "1a", 0, 0, 0.2403], ["S", "1a", 0, 0, 0.3558], ["S", "1a", 0, 0, 0.4711], ["S", "1a", 0, 0, 0.5865], ["S", "1a", 0, 0, 0.7019], ["S", "1a", 0, 0, 0.8173], ["S", "1a", 0, 0, 0.9712], ["S", "1b", "1/3", "2/3", 0.0865], ["S", "1b", "1/3", "2/3", 0.2019], ["S", "1b", "1/3", "2/3", 0.2789], ["S", "1b", "1/3", "2/3", 0.3942], ["S", "1b", "1/3", "2/3", 0.5096], ["S", "1b", "1/3", "2/3", 0.625], ["S", "1b", "1/3", "2/3", 0.7404], ["S", "1b", "1/3", "2/3", 0.8557], ["S", "1b", "1/3", "2/3", 0.9327], ["S", "1c", "2/3", "1/3", 0.0096], ["S", "1c", "2/3", "1/3", 0.1635], ["S", "1c", "2/3", "1/3", 0.3173], ["S", "1c", "2/3", "1/3", 0.4327], ["S", "1c", "2/3", "1/3", 0.5481], ["S", "1c", "2/3", "1/3", 0.6635], ["S", "1c", "2/3", "1/3", 0.7788], ["S", "1c", "2/3", "1/3", 0.8942]]}}, "notes_on_the_results": {"notes": ["Through its 4 S, each Zn shares corners with 12 Zn (Zn–S–Zn 109 to 110°).", "Another structure of this formula, a measured one (COD 9000107) in space group F-43m, is level with the crystal, and has nearly the same volume.", "No moments survive from a start with parallel spins.", "The band gap is direct, at Γ."]}, "run_times": {"relaxation_and_ground_state": ["The learned potential PET-MAD, first guess at the structure, which DFT may not use (52 atoms): 12 s on 4 vCPUs (AMD EPYC).", "r²SCAN single point, 2 runs (52 atoms): 41 s (36 k-points, spin-polarised) and 54 s (100 k-points) on 16 vCPUs (Intel Xeon).", "r²SCAN relaxation (52 atoms, 36 k-points, 4 steps): 47 s on 16 vCPUs (Intel Xeon).", "r²SCAN single point with band energies, 2 runs (52 atoms, 36 k-points): 38 s (bands at 8 k-points) and 80 s (bands at 28 k-points) on 16 vCPUs (Intel Xeon).", "Together these used 70 vCPU-minutes."]}}